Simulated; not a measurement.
{"formula": "YCd4O(BO3)3", "space_group": "Cm", "property": "Seebeck coefficient against doping and temperature", "of": {"carriers": "electrons"}, "method": {"name": "Boltzmann equation at a constant relaxation time, on HSE06's bands with spin–orbit coupling, as our own script fitted them to its levels and r²SCAN's", "program": "The DFT code and BoltzTraP2 26.3.1", "known_error": "In our only tests with gaps over 1 eV in r²SCAN, on three oxides and TiCoSb, whose gaps reach 2.2 eV, it fell short of all 14 measured coefficients, typically by a third."}, "notes": ["BoltzTraP2 interpolated the bands from 175 k-points that symmetry leaves distinct, and misses further points near the edges by about 1 meV.", "Each mass is that of one parabolic band with as many electrons and the same conductivity or Seebeck coefficient.", "The values without an axis are for grains of all orientations side by side. In so low a symmetry the axes are the conductivity's principal ones, which are found anew at each doping and temperature.", "While one sign of carrier conducts, the coefficient depends on how the relaxation time changes with energy, and not on its length. The second set of values has scattering in proportion to the density of states, which in doped crystals missed measurements by more, nearly always falling short, and sometimes had the wrong sign.", "The highest power factor is sought among the dopings of 10¹⁷ to 10²¹ per cm³ that give the coefficient the carriers' own sign, and leave the Fermi level within 0.5 eV of the gap.", "Doping only moves the Fermi level in the static crystal's bands, which is crude at 10²¹ per cm³. Phonon drag and polarons are left out, and whether the crystal can be so doped or so heated isn't calculated.", "The remaining notes are on the crystal's structure and ground state.", "The gap in r²SCAN is typically 20 to 30% too narrow, by our tests."], "caution": "Some of these results are doubtful; see the notes after them.", "values": {"net_doping_per_cm3": [1e+18, 1e+19, 1e+20, 1e+21], "seebeck_coefficient_microvolt_per_K": {"300 K": [-377, -189, -57, null], "600 K": [-467, -272, -106, null], "900 K": [-521, -324, -145, null]}, "seebeck_coefficient_with_scattering_by_density_of_states_microvolt_per_K": {"300 K": [-328, -148, -35, null], "600 K": [-419, -226, -72, null], "900 K": [-471, -276, -104, null]}, "seebeck_coefficient_by_axis_microvolt_per_K": {"best conducting": {"300 K": [-377, -189, -56, null], "600 K": [-467, -272, -105, null], "900 K": [-520, -324, -144, null]}, "second": {"300 K": [-377, -189, -56, null], "600 K": [-467, -272, -105, null], "900 K": [-520, -324, -145, null]}, "third": {"300 K": [-378, -189, -57, null], "600 K": [-468, -274, -107, null], "900 K": [-522, -326, -146, null]}}, "conductivity_over_relaxation_time_1e18_per_ohm_m_s": {"300 K": [0.069, 0.68, 6.5, null], "600 K": [0.067, 0.67, 6.4, null], "900 K": [0.065, 0.65, 6.3, null]}, "conductivity_over_relaxation_time_by_axis_1e18_per_ohm_m_s": {"best conducting": {"300 K": [0.073, 0.72, 6.9, null], "600 K": [0.071, 0.71, 6.8, null], "900 K": [0.069, 0.69, 6.6, null]}, "second": {"300 K": [0.071, 0.7, 6.7, null], "600 K": [0.069, 0.68, 6.6, null], "900 K": [0.067, 0.67, 6.4, null]}, "third": {"300 K": [0.062, 0.62, 6.0, null], "600 K": [0.061, 0.61, 5.9, null], "900 K": [0.06, 0.6, 5.8, null]}}, "fermi_level_above_the_conduction_band_bottom_eV": {"300 K": [-0.05, 0.02, 0.19, null], "600 K": [-0.15, -0.02, 0.17, null], "900 K": [-0.27, -0.09, 0.15, null]}, "conductivity_mass_in_electron_masses": {"300 K": [0.41, 0.41, 0.43, null], "600 K": [0.42, 0.42, 0.44, null], "900 K": [0.43, 0.43, 0.45, null]}, "seebeck_mass_in_electron_masses": {"300 K": [0.4, 0.4, 0.41, null], "600 K": [0.41, 0.41, 0.41, null], "900 K": [0.41, 0.41, 0.42, null]}, "highest_power_factor_over_relaxation_time_1e10_W_per_m_K2_s": {"300 K": 2.6, "600 K": 7.4, "900 K": 13}, "doping_at_that_power_factor_per_cm3": {"300 K": 2e+19, "600 K": 7e+19, "900 K": 1e+20}, "seebeck_coefficient_at_that_power_factor_microvolt_per_K": {"300 K": -130, "600 K": -131, "900 K": -133}, "gap_of_these_bands_eV": 3.75}, "structure": {"cell": {"a": 7.924, "b": 15.726, "c": 3.491, "beta": 99.99}, "sites": [["Y", "2a", 0.0006, 0, -0.0041], ["Cd", "4b", 0.1401, 0.3882, 0.3351], ["Cd", "4b", 0.2615, 0.184, 0.6337], ["B", "2a", 0.3693, 0, 0.7062], ["B", "4b", 0.4513, 0.3039, 0.0868], ["O", "2a", 0.195, 0, 0.5832], ["O", "2a", 0.8236, 0, 0.4231], ["O", "4b", 0.0879, 0.1417, 0.0681], ["O", "4b", 0.2901, 0.324, 0.8919], ["O", "4b", 0.4556, 0.0763, 0.7671], ["O", "4b", 0.476, 0.2323, 0.3129]], "relaxed_in": "r²SCAN", "starting_structure": "a measured one from the Crystallography Open Database"}, "ground_state": {"method": "r²SCAN", "program": "dft", "energy_above_hull_meV_per_atom": 5, "magnetic_order": "none"}, "notes_on_the_results": {"notes": ["The bands are r²SCAN's, corrected by a fit to HSE06's own levels at 39 k-points. Near the edges the fit misses a point that is left out of it by about 4 meV, on average.", "The bands have a gap of 3.75 eV, against a gap of 2.66 eV in r²SCAN with spin–orbit coupling.", "Within 0.3 eV of their bottom, the conduction bands have minima at Γ (one valley).", "A null Seebeck coefficient at one doping is where the Fermi level would lie over 0.5 eV beyond the gap, which wasn't calculated."]}, "run_times": {"this_property": ["r²SCAN+SOC single point with band energies, 5 runs (18 atoms, 48 k-points): from 19 s (bands at 9 k-points) to 39 s (bands at 87 k-points) on 16 vCPUs (AMD EPYC), summing to 2.6 min.", "Gaussian-process model of a hybrid's correction to the bands, 3 runs: 1 to 2 s each on 4 vCPUs (AMD EPYC), summing to 5 s.", "HSE06+SOC single point with band energies, 3 runs (18 atoms, 20 k-points, light settings): from 2.2 min (bands at 12 k-points) to 2.8 min (bands at 9 k-points) on 16 vCPUs (AMD EPYC), summing to 7.8 min.", "BoltzTraP2, band interpolation and Boltzmann transport (18 atoms, 16 bands, 175 irreducible k-points): 6 s on 4 vCPUs (AMD EPYC).", "BoltzTraP2, band interpolation and search for valleys (18 atoms, 16 bands, 175 irreducible k-points): 3 s on 4 vCPUs (AMD EPYC).", "Together these used 2.8 vCPU-hours."]}}